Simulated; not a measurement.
{"fragment": "CO", "formula": "CO", "covered_by": "O*, 18 in the cell, or 11.7 a nm²", "face": "NbSi₂(10-12)", "about": "Part of a network of reactions for the thermal atomic layer deposition of NbSi2 on itself. The slab was cut from the crystal at rev-vdW-DF2's lattice (a = 4.810, c = 6.607 Å), and is 7.6 Å thick, with its lowest 52% of atoms held and Si outermost. In rev-vdW-DF2 it had the lowest surface energy, by only 1 to 3%, of 24 endings of 6 low-index faces that aren't polar, each in its smallest cell, at chemical potentials midway between those of the film's equilibria with its two neighbouring solids. In rev-vdW-DF2's tests of this slab with Cl, CO and an adatom, a finer k-mesh than the energies' moved an energy of adsorption by up to 0.006 eV (0.5%), a wider cell (where the site was the same) by 0.01 eV (1.0%), and more held layers by 0.03 eV (2.5%), where the percentages are of those energies' mean size.", "method": "Plane-wave PAW DFT in our DFT code. rev-vdW-DF2 made the structures and vibrations, from starts that learned potentials proposed, and r²SCAN+rVV10, optB88-vdW and RPBE are single points on those structures. optB88-vdW is close kin to rev-vdW-DF2, so their agreement shows little. RPBE has no dispersion, so it binds large fragments too weakly, to the slab and to each other. A star marks what is adsorbed. Energies are electronic, with no zero-point energy unless they say so. PET-MAD ran with D3 dispersion. The slab is Nb27Si60, with its lowest 45 atoms held, in a cell of 1.53 nm² by 22.5 Å, with a dipole correction. Its k-mesh is 2×2 shifted for structures and 3×3 shifted for energies, which are extrapolated from a Gaussian smearing of 0.2 eV. Each energy had a search for lower electronic states. rev-vdW-DF2's also tested for a magnet, and the other methods have spin only where it found one. In a bond or a structure the slab's atoms are marked (s) and the layer's (l), and z is from the slab's highest atom under the layer alone. Atoms count as bonded within 1.22 times the sum of their covalent radii plus 0.1 Å, and hollows of different stacking aren't told apart. Wavenumbers are with the slab held still, so by the reduced mass the stretch of a bond to one of its atoms is too low, by up to about half where that atom is much the lighter. The layer is held still too, so the stretch of a heavy atom's bond to one of its light atoms can be several times too low. The layer's copies are spectators, and whatever the equation names is added to them. Every structure has that same count, which stay whole on the slab but are arranged anew, and its energy is taken against the layer alone, as its own search arranged it, which needn't be the lowest way. What is added can squeeze the spectators into the rest of a small cell, which can cost more than on a wide face at this coverage. Only a metal atom that is added, bare or in a complex, may bond to spectators, and not if one of its ligands is their like. Any other bond to one counts as another species, and so as another step. Whether such a layer would form, or last at a process's temperature, isn't tested here.", "the_layer_alone_in_rev-vdW-DF2": {"copies_by_their_bonds": {"O to 2 Si": 6, "O to 2 Nb and 1 Si": 6, "O to 1 Nb and 1 Si": 3, "O to 1 Nb and 2 Si": 3}, "it_rebuilds_the_face": "It moves atoms of the slab by up to about 1.2 Å."}, "known_errors": ["Against 9 binding energies of H, O and small molecules on Ru, Rh and Ir, derived from measurements, the mean absolute error was 0.33 eV (29% of the mean size) in rev-vdW-DF2, 0.49 (43%) in r²SCAN+rVV10, 0.33 (29%) in optB88-vdW and 0.29 (25%) in RPBE. In rev-vdW-DF2, all of them were too strong. RPBE's error is mostly that of NH₃ and two alkanes, which it binds too weakly or not at all. In rev-vdW-DF2, 7 differences between them of over 0.2 eV (0.61 on average) were 25% off, and 100% had the right sign. So rev-vdW-DF2 missed our pass mark (0.2 eV and 25%, with differences under 50% off and 85% right in sign). Trends between faces are barely tested. No measured case had a halogen, a precursor or a large ligand, or was on Mo or a compound.", "That check is of clean faces. Among spectators only two values were checked, water's binding among O on Ru and CO's barrier to burning among O on Rh (with 0.44 of a layer, against the measured 0.5), and the mean absolute error was 0.18 eV (20% of the mean size) in rev-vdW-DF2, 0.33 (37%) in r²SCAN+rVV10, 0.18 (21%) in optB88-vdW and 0.27 (30%) in RPBE. These are too few for a pass.", "A lower arrangement may exist. A fragment that is no step's reactant has seldom had such a start.", "Of 161 random states and tops on covered faces, a search twice as long from another seed found one lower by over 0.1 eV for 29 (18%), by 1.12 eV at most, and only a higher one for 25. It found one for 1 of the 2 that had none.", "In 14 random cases with no spin in the narrower cells, VASP's r²SCAN+rVV10 gave the saddles' heights over their two ends within 0.008 eV of this program's on average (1.0% of their mean size), and 0.04 eV at worst."], "search": "The learned potential PET-MAD relaxed 118 starts, and then 160 changes to the lowest. Some were set aside, as one of the slab's atoms left its site (2 starts). Another learned potential relaxed the lowest again. DFT relaxed 3 of the proposed structures.", "reaction": "CO(g) → CO*", "its_energy_eV": {"covered": {"rev-vdW-DF2": -1.33, "r²SCAN+rVV10": -1.48, "optB88-vdW": -1.27, "RPBE": -0.93, "range": "0.55 eV, 44% of their mean size (0.21 eV without RPBE)", "signs": "agree"}, "clean": {"rev-vdW-DF2": -1.41, "r²SCAN+rVV10": -1.46, "optB88-vdW": -1.37, "RPBE": -1.02}}, "rise_from_the_clean_face_eV": {"rev-vdW-DF2": 0.09, "r²SCAN+rVV10": -0.02, "optB88-vdW": 0.1, "RPBE": 0.09, "range": "0.12 eV, of values near zero (0.12 eV without RPBE)", "signs": "too near zero to tell"}, "in_rev-vdW-DF2": {"bonded": "C to 1 Nb", "bonded_on_the_clean_face": "C to 1 Nb", "bonds_to_the_slab_Å": {"C1–Nb(s)": [2.11]}, "own_bonds_Å": {"C1–O2": 1.16}, "bader_charge_e": -0.41, "bader_charges_e": {"C1": 0.68, "O2": -1.09}, "work_function_eV": {"the_layer_alone": 5.6, "with_it": 5.79}, "wavenumbers_cm-1": "67 77 365 418 433 1918", "to_the_nearest_spectators_Å": ["C1–O(l) 3.26", "C1–O(l) 3.34", "C1–O(l) 3.84"], "structure_Å": "C1 0.00 0.00 1.03; O2 0.13 0.08 2.18; Nb(s) -0.31 -0.23 -1.04; O(l) 1.01 -3.09 0.87; O(l) -0.56 3.25 0.49; O(l) 3.16 -1.83 -0.17"}, "notes_on_the_results": {"doubts": ["CO*, with the layer, moves an atom of the slab by about 1.29 Å, so it doesn't simply lie on the face as that was cut."]}, "run_times": ["a search for a fragment's layers with the learned potential PET-MAD (123 atoms): 10,681 s on 16 vCPUs (AMD EPYC).", "anneals by molecular dynamics, and relaxations with a learned potential, and not DFT (105 atoms): 36 s on one shared H100.", "relaxations with a learned potential, and not DFT, 2 runs (105 to 107 atoms): 1 to 2 s each on one shared H100.", "rev-vdW-DF2 relaxation of a slab in our DFT code, 7 runs (105 to 107 atoms): 90 to 199 s each on 16 vCPUs (AMD EPYC, Intel Xeon).", "rev-vdW-DF2 single point on a slab in our DFT code, with a search for lower electronic states, 3 runs (105 to 107 atoms): 21 to 406 s each on 16 vCPUs (AMD EPYC, Intel Xeon).", "a search for a fragment's poses with the learned potential PET-MAD (89 atoms): 279 s on 16 vCPUs (Intel Xeon).", "a search for a fragment's poses among spectators with the learned potential PET-MAD (107 atoms): 1,703 s on 16 vCPUs (Intel Xeon).", "r²SCAN+rVV10 single point on a slab in our DFT code, with a search for lower electronic states, 2 runs (105 to 107 atoms): 190 to 517 s each on 16 vCPUs (AMD EPYC, Intel Xeon).", "optB88-vdW single point on a slab in our DFT code, with a search for lower electronic states, 2 runs (105 to 107 atoms): 57 to 110 s each on 16 vCPUs (AMD EPYC, Intel Xeon).", "RPBE single point on a slab in our DFT code, with a search for lower electronic states, 2 runs (105 to 107 atoms): 59 to 66 s each on 16 vCPUs (AMD EPYC).", "rev-vdW-DF2 force constants of an adsorbate by finite differences in our DFT code (107 atoms): 299 s on 16 vCPUs (Intel Xeon)."]}